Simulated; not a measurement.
{"formula": "C15H15I2NO4S2", "space_group": "P-1", "property": "electric field gradients and quadrupole couplings", "method": {"name": "r²SCAN+rVV10", "program": "dft", "known_error": "In our tests on 74 crystals, 83 quadrupole couplings of various elements lay typically 10% from the measured ones, and within 25% four times in five, though small ones can be far off."}, "notes": ["The gradients are for atoms at rest. Vzz is the tensor's principal value of largest size. A coupling is the size of eQVzz/h, for the isotope's tabulated quadrupole moment Q (Stone, IAEA, INDC(NDS)-0833, 2021). A site's number counts its element's sites in the structure's order.", "Spin–orbit coupling is left out, which can move the gradients at and beside I. In our tests it moved some heavy elements' by next to nothing, and Bi's in Bi₂Se₃ by over half.", "Our tests had no ²H, and no ¹⁴N in a molecule. Where water or a CH₃, NH₃ or NH₄ group turns, a measured coupling is an average, and can be far smaller.", "The remaining notes are on the crystal's structure and ground state.", "In a crystal of molecules, the gap in r²SCAN+rVV10 was typically 35 to 45% narrower than by G₀W₀ in our tests."], "caution": "Some of these results are doubtful; see the notes after them.", "structure": {"cell": {"a": 7.692, "b": 10.322, "c": 11.608, "alpha": 84.09, "beta": 73.23, "gamma": 78.38}, "sites": [["C", "2i", 0.0016, 0.2029, 0.4601], ["C", "2i", 0.0446, 0.3048, 0.5269], ["C", "2i", 0.1371, 0.4931, 0.7348], ["C", "2i", 0.1888, 0.2545, 0.1235], ["C", "2i", 0.2928, 0.5826, 0.8539], ["C", "2i", 0.3116, 0.7159, 0.103], ["C", "2i", 0.3182, 0.1272, 0.0843], ["C", "2i", 0.3193, 0.1301, 0.3989], ["C", "2i", 0.3459, 0.2615, 0.4076], ["C", "2i", 0.3715, 0.3558, 0.958], ["C", "2i", 0.3903, 0.6047, 0.6339], ["C", "2i", 0.4188, 0.4574, 0.8763], ["C", "2i", 0.4757, 0.7439, 0.0303], ["C", "2i", 0.4735, 0.7231, 0.6335], ["C", "2i", 0.4827, 0.0475, 0.3521], ["H", "2i", 0.0267, 0.7536, 0.6242], ["H", "2i", 0.0741, 0.2607, 0.6107], ["H", "2i", 0.0264, 0.4883, 0.8179], ["H", "2i", 0.0704, 0.6121, 0.4525], ["H", "2i", 0.046, 0.2398, 0.1558], ["H", "2i", 0.1167, 0.8388, 0.4847], ["H", "2i", 0.0767, 0.5164, 0.659], ["H", "2i", 0.1666, 0.5892, 0.9284], ["H", "2i", 0.2257, 0.2958, 0.1948], ["H", "2i", 0.2246, 0.3942, 0.7226], ["H", "2i", 0.2869, 0.0875, 0.0103], ["H", "2i", 0.3109, 0.0533, 0.1588], ["H", "2i", 0.3344, 0.6104, 0.556], ["H", "2i", 0.3554, 0.6679, 0.8561], ["H", "2i", 0.4997, 0.5156, 0.6233], ["O", "2i", 0.1527, 0.0924, 0.4332], ["O", "2i", 0.2019, 0.3596, 0.4541], ["O", "2i", 0.1957, 0.3508, 0.024], ["O", "2i", 0.4932, 0.8521, 0.9547], ["N", "2i", 0.2376, 0.5956, 0.7417], ["S", "2i", 0.3329, 0.8717, 0.6815], ["S", "2i", 0.3442, 0.5702, 0.1867], ["I", "2i", 0.0571, 0.8362, 0.1212], ["I", "2i", 0.4877, 0.1461, 0.6906]], "relaxed_in": "r²SCAN+rVV10", "starting_structure": "a measured one from the Crystallography Open Database"}, "values": {"sites": {"C1": {"Vzz_1e21_V_per_m2": 4.54, "asymmetry": 0.23}, "C2": {"Vzz_1e21_V_per_m2": 4.45, "asymmetry": 0.17}, "C3": {"Vzz_1e21_V_per_m2": 2.29, "asymmetry": 0.2}, "C4": {"Vzz_1e21_V_per_m2": 4.46, "asymmetry": 0.19}, "C5": {"Vzz_1e21_V_per_m2": 2.32, "asymmetry": 0.85}, "C6": {"Vzz_1e21_V_per_m2": 2.87, "asymmetry": 0.6}, "C7": {"Vzz_1e21_V_per_m2": 4.55, "asymmetry": 0.17}, "C8": {"Vzz_1e21_V_per_m2": -2.09, "asymmetry": 0.99}, "C9": {"Vzz_1e21_V_per_m2": 2.44, "asymmetry": 0.9}, "C10": {"Vzz_1e21_V_per_m2": -2.43, "asymmetry": 0.85}, "C11": {"Vzz_1e21_V_per_m2": 1.72, "asymmetry": 0.67}, "C12": {"Vzz_1e21_V_per_m2": 2.0, "asymmetry": 0.48}, "C13": {"Vzz_1e21_V_per_m2": -2.11, "asymmetry": 0.94}, "C14": {"Vzz_1e21_V_per_m2": 1.94, "asymmetry": 0.49}, "C15": {"Vzz_1e21_V_per_m2": 2.83, "asymmetry": 0.55}, "H1": {"Vzz_1e21_V_per_m2": 2.58, "asymmetry": 0.08, "isotope": "2H", "quadrupole_coupling_size_MHz": 0.178, "highest_NQR_line_MHz": 0.137}, "H2": {"Vzz_1e21_V_per_m2": 2.6, "asymmetry": 0.07, "isotope": "2H", "quadrupole_coupling_size_MHz": 0.179, "highest_NQR_line_MHz": 0.138}, "H3": {"Vzz_1e21_V_per_m2": 2.72, "asymmetry": 0.07, "isotope": "2H", "quadrupole_coupling_size_MHz": 0.188, "highest_NQR_line_MHz": 0.144}, "H4": {"Vzz_1e21_V_per_m2": 2.66, "asymmetry": 0.07, "isotope": "2H", "quadrupole_coupling_size_MHz": 0.184, "highest_NQR_line_MHz": 0.141}, "H5": {"Vzz_1e21_V_per_m2": 2.66, "asymmetry": 0.09, "isotope": "2H", "quadrupole_coupling_size_MHz": 0.184, "highest_NQR_line_MHz": 0.142}, "H6": {"Vzz_1e21_V_per_m2": 2.67, "asymmetry": 0.07, "isotope": "2H", "quadrupole_coupling_size_MHz": 0.184, "highest_NQR_line_MHz": 0.142}, "H7": {"Vzz_1e21_V_per_m2": 2.77, "asymmetry": 0.07, "isotope": "2H", "quadrupole_coupling_size_MHz": 0.192, "highest_NQR_line_MHz": 0.147}, "H8": {"Vzz_1e21_V_per_m2": 2.65, "asymmetry": 0.06, "isotope": "2H", "quadrupole_coupling_size_MHz": 0.183, "highest_NQR_line_MHz": 0.14}, "H9": {"Vzz_1e21_V_per_m2": 2.61, "asymmetry": 0.07, "isotope": "2H", "quadrupole_coupling_size_MHz": 0.18, "highest_NQR_line_MHz": 0.138}, "H10": {"Vzz_1e21_V_per_m2": 2.65, "asymmetry": 0.07, "isotope": "2H", "quadrupole_coupling_size_MHz": 0.183, "highest_NQR_line_MHz": 0.14}, "H11": {"Vzz_1e21_V_per_m2": 2.65, "asymmetry": 0.08, "isotope": "2H", "quadrupole_coupling_size_MHz": 0.183, "highest_NQR_line_MHz": 0.141}, "H12": {"Vzz_1e21_V_per_m2": 2.72, "asymmetry": 0.08, "isotope": "2H", "quadrupole_coupling_size_MHz": 0.188, "highest_NQR_line_MHz": 0.144}, "H13": {"Vzz_1e21_V_per_m2": 2.65, "asymmetry": 0.05, "isotope": "2H", "quadrupole_coupling_size_MHz": 0.183, "highest_NQR_line_MHz": 0.14}, "H14": {"Vzz_1e21_V_per_m2": 2.69, "asymmetry": 0.05, "isotope": "2H", "quadrupole_coupling_size_MHz": 0.186, "highest_NQR_line_MHz": 0.142}, "H15": {"Vzz_1e21_V_per_m2": 2.53, "asymmetry": 0.03, "isotope": "2H", "quadrupole_coupling_size_MHz": 0.175, "highest_NQR_line_MHz": 0.133}, "O1": {"Vzz_1e21_V_per_m2": 17.2, "asymmetry": 0.88, "isotope": "17O", "quadrupole_coupling_size_MHz": 10.6, "highest_NQR_line_MHz": 2.86}, "O2": {"Vzz_1e21_V_per_m2": 17.1, "asymmetry": 0.98, "isotope": "17O", "quadrupole_coupling_size_MHz": 10.6, "highest_NQR_line_MHz": 2.82}, "O3": {"Vzz_1e21_V_per_m2": 17.2, "asymmetry": 0.91, "isotope": "17O", "quadrupole_coupling_size_MHz": 10.6, "highest_NQR_line_MHz": 2.85}, "O4": {"Vzz_1e21_V_per_m2": 16.9, "asymmetry": 0.92, "isotope": "17O", "quadrupole_coupling_size_MHz": 10.5, "highest_NQR_line_MHz": 2.81}, "N": {"Vzz_1e21_V_per_m2": -11.3, "asymmetry": 0.05, "isotope": "14N", "quadrupole_coupling_size_MHz": 5.59, "highest_NQR_line_MHz": 4.27}, "S1": {"Vzz_1e21_V_per_m2": 18.4, "asymmetry": 0.85, "isotope": "33S", "quadrupole_coupling_size_MHz": 30.9, "highest_NQR_line_MHz": 17.2}, "S2": {"Vzz_1e21_V_per_m2": 18.3, "asymmetry": 0.8, "isotope": "33S", "quadrupole_coupling_size_MHz": 30.7, "highest_NQR_line_MHz": 16.9}, "I1": {"Vzz_1e21_V_per_m2": 118, "asymmetry": 0.06, "Vzz_axis": "towards a neighbouring C", "isotope": "127I", "quadrupole_coupling_size_MHz": 1966, "highest_NQR_line_MHz": 589}, "I2": {"Vzz_1e21_V_per_m2": 116, "asymmetry": 0.02, "Vzz_axis": "towards a neighbouring C", "isotope": "127I", "quadrupole_coupling_size_MHz": 1935, "highest_NQR_line_MHz": 581}}}, "ground_state": {"method": "r²SCAN+rVV10", "program": "dft", "energy_above_hull_meV_per_atom": 325, "magnetic_order": "none"}, "notes_on_the_results": {"notes": ["By Löwdin's projections, I1's p orbital along the axis of Vzz holds 1.06 electrons, and the two across it 1.94 each on average; I2's p orbital along the axis of Vzz holds 1.06 electrons, and the two across it 1.94 each on average. These counts move charge from anions to cations, so they compare only between sites with like neighbours, and to about 0.03 electron. In our tests such counts followed large changes of a gradient, but not always those of about 10%.", "Where the asymmetry is near 1, Vzz's sign and axis say little.", "The remaining notes are on the crystal's structure and ground state.", "Its volume ends 5% smaller than in the measured structure from which it began. The calculation leaves out thermal and zero-point expansion."]}, "run_times": {"this_property": ["r²SCAN+rVV10 single point with electric field gradients (78 atoms, 60 k-points): 34 s on 16 vCPUs (AMD EPYC).", "r²SCAN+rVV10 single point (78 atoms, 60 k-points): 2.1 min on 16 vCPUs (Intel Xeon).", "Together these used 43 vCPU-minutes."]}}